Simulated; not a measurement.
{"formula": "Fr4NpO5", "space_group": "I4", "property": "magnetic ground state among collinear orders", "method": {"name": "r²SCAN+rVV10", "program": "dft", "known_error": "On compounds of Ce, Yb and the actinides in our tests, it told rightly whether a magnet has a net moment or is an antiferromagnet in 29 of 41, and gave moments to 30 of 43 that have no magnetic order."}, "notes": ["The moments are spins alone, and a site's is that within a sphere whose radius is about 0.4 of its atom's shortest bond.", "A label such as O2 counts that element's sites, in the structure's order.", "The values with spin–orbit coupling rest on a further run, with no atom moved and the spins started along c. All the others leave it out. A small change in an actinide's spin doesn't show that the coupling matters little.", "Nearly all the compounds of Fr from which the hull is built are copies of like elements' compounds, so a missing competing phase is likelier than usual.", "A partly filled 5f shell has several states in r²SCAN, and a calculation can end in one that is up to 0.1 eV per atom above the lowest, with another gap and another ranking of the magnetic orders.", "The moments on neptunium are the spins alone, without the orbital moment, which opposes the spin and is usually as large or larger. The real moments on neptunium, and their order, may be quite different, or they may vanish.", "r²SCAN puts the filled 5f levels of neptunium too high and the empty ones too low, so the real gap may be much wider than r²SCAN's, as it was by 1.5 to 2 eV in our tests of three dioxides.", "With spin–orbit coupling a gap in r²SCAN+rVV10 is usually too narrow, so it needn't be nearer the real one than the gap without."], "caution": "Some of these results are doubtful; see the notes after them.", "structure": {"cell": {"a": 9.178, "c": 5.875}, "sites": [["Fr", "8c", 0.095, 0.3012, 0], ["Np", "2a", 0, 0, 0.4804], ["O", "2a", 0, 0, 0.1255], ["O", "8c", 0.0759, 0.2035, 0.4978]], "relaxed_in": "r²SCAN+rVV10", "starting_structure": "a guess, made by putting other elements into another crystal's structure, with its cell estimated from like compounds, by learned potentials and a fit to DFT's volumes"}, "values": {"magnetic_order": "antiferromagnetic", "kind_of_order_is_decided_in_this_method": false, "net_moment_μB_per_formula_unit": 0.0, "site_moments_μB": {"Np": [0.97, -0.97], "O2": [0.05, -0.05]}, "with_spin_orbit": {"sizes_of_spin_moments_μB": {"Np": 0.89}}, "without_it_on_the_same_k_points": {"sizes_of_spin_moments_μB": {"Np": 0.97}}, "list_of_orders": [{"order": "the ground state's order (spins opposed in all of the Np–Np pairs at 5.88 Å and half at 7.12 Å)", "energy_meV_per_magnetic_atom": -0.3}, {"order": "spins opposed in none of the Np–Np pairs at 5.88 Å and half at 7.12 Å", "energy_meV_per_magnetic_atom": 0.0}, {"order": "spins opposed in none of the Np–Np pairs at 5.88 Å and all at 7.12 Å", "energy_meV_per_magnetic_atom": 0.0}, {"order": "parallel spins", "energy_meV_per_magnetic_atom": 0}]}, "ground_state": {"method": "r²SCAN+rVV10", "program": "dft", "energy_above_hull_meV_per_atom": 0}, "notes_on_the_results": {"notes": ["By their coarse meshes of k-points, the list's energies can be several meV off.", "The lowest orders that were compared lie within 1 meV per magnetic atom of each other, so in this method the crystal would order only below about 10 K, if at all, unless other pairs of spins couple more strongly.", "The magnetic order is undecided, since the lowest states are too close to rank with confidence. One of them has a net moment of 1.0 μB per formula unit, and the values are for another. Spins are opposed in all of the Np–Np pairs at 5.88 Å and in half at 7.12 Å. The spins form alternating (101) layers, 4.9 Å apart.", "This is the lowest state found from five collinear starts. The list's distances and energies, per Np, are from rougher runs with fewer k-points, on the structure relaxed from parallel spins. With the full k-points, and relaxed only where that promised a gain, this state lies 0.3 meV per Np below parallel spins. Relaxing this order promised next to no gain, so its structure is the one to which the parallel start relaxed. The gap depends on the order: in r²SCAN+rVV10 and on the same k-points, another state, with a net moment of 1.0 μB per formula unit, has a gap that is 0.14 eV narrower. The list leaves out the state without moments, which lies at +645."]}}